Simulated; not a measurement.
{"formula": "AgCuF5", "space_group": "Cmcm", "property": "band gap", "method": {"name": "HSE06, without phonons or spin–orbit coupling", "program": "dft", "known_error": "In our tests on 44 magnetic insulators of 3d metals, HSE06 missed the measured gap, mostly an edge of absorption, by 0.7 eV on average, and was usually too wide."}, "notes": ["HSE06 can hold up moments and open a false gap in a compound of more than divalent copper that is really a metal.", "Coordinates of k are in the reciprocal axes of the conventional cell.", "The remaining notes are on the crystal's structure and ground state.", "Without a U, r²SCAN+rVV10 can turn an insulating oxide or halide with moments into a metal.", "r²SCAN+rVV10 can give a metal moments that are too large, or that the real one lacks, and can choose the wrong order."], "structure": {"cell": {"a": 5.617, "b": 10.146, "c": 7.109}, "sites": [["Ag", "4c", 0, 0.366, 0.25], ["Cu", "4a", 0, 0, 0], ["F", "4c", 0, 0.07, 0.25], ["F", "16h", 0.2389, 0.1245, 0.5523]], "relaxed_in": "r²SCAN+rVV10", "starting_structure": "a calculated one from the Alexandria database"}, "values": {"band_gap_eV": 1.35, "gap_type": "direct", "valence_top_at": "zone-boundary point k = (0, 1, 0)", "conduction_bottom_at": "zone-boundary point k = (0, 1, 0)", "least_direct_gap_eV": 1.35}, "ground_state": {"method": "r²SCAN+rVV10", "program": "dft", "energy_above_hull_meV_per_atom": 55, "band_gap_eV": 0.0, "magnetic_order": "ferrimagnetic"}, "notes_on_the_results": {"notes": ["Both edges belong to the minority spin.", "The structure was relaxed as a metal's, since r²SCAN+rVV10 leaves it no gap.", "The remaining notes are on the crystal's structure and ground state.", "Another structure of this formula, one built by analogy with a form of CuAuF₅, in space group P-1, lies 53 meV per atom below the crystal."]}, "run_times": {"this_property": ["HSE06 single point with band energies (14 atoms, 90 k-points, bands at 13 k-points, spin-polarised): 1.7 min on 16 vCPUs (AMD EPYC)."]}}